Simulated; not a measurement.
{"step": "MoOCl* → MoO* + Cl*", "face": "Mo(111)", "about": "Part of a network of reactions for the thermal atomic layer deposition of Mo on itself. The slab was cut from the crystal at rev-vdW-DF2's lattice (a = 3.149 Å), and is 9.7 Å thick, with its lowest 50% of atoms held. In rev-vdW-DF2 its surface energy is 8% above that of the lowest face that was tried, (110). In rev-vdW-DF2's tests of this slab with Cl, CO and an adatom, a finer k-mesh than the energies' moved an energy of adsorption by up to 0.03 eV (1.5%), a wider cell (where the site was the same) by 0.010 eV (0.6%), and more held layers by 0.06 eV (3.7%), where the percentages are of those energies' mean size.", "method": "Plane-wave PAW DFT in our DFT code. rev-vdW-DF2 made the structures and vibrations, from starts that learned potentials proposed, and r²SCAN+rVV10, optB88-vdW and RPBE are single points on those structures. optB88-vdW is close kin to rev-vdW-DF2, so their agreement shows little, and RPBE has no dispersion, so it binds large fragments too weakly. A star marks what is adsorbed. Each fragment is alone in its cell on a clean face, where a film that grows is crowded and rough. Energies are electronic, with no zero-point energy unless they say so. The slab is Mo84, with its lowest 42 atoms held, in a cell of 1.20 nm² by 25 Å, with a dipole correction. Its k-mesh is 2×2 shifted for structures and 3×3 shifted for energies, which are extrapolated from a Gaussian smearing of 0.2 eV. Each energy had a search for lower electronic states. rev-vdW-DF2's also tested for a magnet, and the other methods have spin only where it found one. Wavenumbers are with the slab held still, so by the reduced mass the stretch of a bond to one of its atoms is too low, by up to about half where that atom is much the lighter. Reactants and products are each at their lowest found, and apart, from runs that aren't among those timed here. Atoms count as bonded within 1.22 times the sum of their covalent radii plus 0.1 Å, and hollows of different stacking aren't told apart.", "search": "The learned potential PET-MAD began 18 scans and 40 guesses with the bonds half made, and refined the lowest, which it also tried at 24 other places. Another learned potential climbed from 32 copies of the lowest tops. DFT tried 3 of the lowest paths, and a lower one may exist. Moves between sites and conformers are taken to be faster than the step. One calculator jumped between all these structures, which is the likely cause of any warning on its trajectory's energy.", "known_errors": ["Against 15 barriers of small molecules on Ru, Rh, Ir and NiAl, derived from measurements (three are those of functionals that match molecular beams, one of them RPBE), the mean absolute error was 0.41 eV (46% of the mean size) in rev-vdW-DF2, 0.50 (55%) in r²SCAN+rVV10, 0.35 (39%) in optB88-vdW and 0.16 (18%) in RPBE. On average rev-vdW-DF2 put the 7 from the gas 0.56 eV (77%) too low, the 5 splittings on the surface 0.29 eV (31%) too low and the 3 recombinations 0.28 eV (22%) too high. In rev-vdW-DF2, 29 differences between them of over 0.2 eV (0.87 on average) were 58% off, and 86% had the right sign. So rev-vdW-DF2 missed our pass mark (0.2 eV and 25%, with differences under 50% off and 85% right in sign). RPBE met it. Trends between faces are barely tested. No measured case had a halogen, a precursor or a large ligand, or was on Mo or a silicide.", "In all 26 whole reactions that were checked against tabulated enthalpies (of metal halides, carbonyls and RuO₄), all four methods put the way from the gaseous precursor to the film too far uphill, by a mean 1.6 to 1.9 eV a molecule (47% to 57% of the mean size). Their spread doesn't show this error, and how it's shared among the steps is unknown.", "A random 162 steps were searched again on PET-MAD alone, about three times as hard and from another seed. In rev-vdW-DF2 its top was over 0.1 eV lower (about 14% of a typical barrier) in 24, and that much higher in 11. Only 10 of the lower ones were converged saddles that lead to the products, and those were at most 0.5 eV lower.", "As a test of the program alone, VASP made r²SCAN+rVV10 single points on the same structures for 1099 steps of smaller fragments without spin. Its barriers differed from our DFT code's by a mean 0.004 eV (0.6% of their mean size), and by at most 0.03."], "outcome": "The top is a saddle that was converged on DFT's forces, with a negative curvature along its mode. DFT relaxations from its two sides gave the structures before and after it. Those could stop at 0.05 eV/Å, so either may be a shelf and no true minimum.", "top_above_the_reactants_eV": {"rev-vdW-DF2": 0.33, "r²SCAN+rVV10": 0.37, "optB88-vdW": 0.34, "RPBE": 0.3, "range": "0.07 eV, 21% of their mean size (0.04 eV without RPBE)"}, "reaction_energy_eV": {"rev-vdW-DF2": 0.07, "r²SCAN+rVV10": 0.07, "optB88-vdW": 0.07, "RPBE": -0.01, "range": "0.08 eV, of values near zero (0.00 eV without RPBE)", "signs": "too near zero to tell"}, "rates": {"about": "By transition-state theory, at kT/h over the highest in free energy of the top and the two sides, with no tunnelling, diffusion or count of equivalent paths. Where two fragments meet, a constant is per site, and is to be multiplied by both coverages. The adsorbate's atoms vibrate harmonically on a rigid slab, with imaginary modes and those under 50 cm⁻¹ raised to that, which understates the entropy of what is loosely bound.", "°C": [200, 300, 400], "forward": {"rev-vdW-DF2_zero_point_change_to_the_top_eV": -0.02, "rev-vdW-DF2_prefactor_over_the_top_at_300_°C_per_s": "4.9e+12", "log10_rate_constant_per_s": {"rev-vdW-DF2": [9.3, 10.0, 10.4], "r²SCAN+rVV10": [8.9, 9.6, 10.1], "optB88-vdW": [9.3, 9.9, 10.3], "RPBE": [9.7, 10.2, 10.6], "range": [0.8, 0.6, 0.5], "range_without_RPBE": [0.4, 0.4, 0.3]}}, "backward": {"rev-vdW-DF2_zero_point_change_to_the_top_eV": 0.0, "rev-vdW-DF2_prefactor_over_the_top_at_300_°C_per_s": "1.6e+12", "log10_rate_constant_per_s": {"rev-vdW-DF2": [9.5, 10.0, 10.3], "r²SCAN+rVV10": [9.0, 9.6, 10.0], "optB88-vdW": [9.4, 9.9, 10.2], "RPBE": [8.9, 9.5, 9.9], "range": [0.6, 0.5, 0.4], "range_without_RPBE": [0.5, 0.4, 0.3]}}}, "in_rev-vdW-DF2": {"apart": {"MoOCl*": "Mo to 7 Mo; Cl to 1 Mo; O to 2 Mo", "MoO*": "Mo to 7 Mo; O to 1 Mo", "Cl*": "Cl to 3 Mo"}, "along_the_path": {"before": {"eV_against_the_top_on_the_structures_mesh": -0.19, "parting_Mo1–Cl2_Å": 2.51, "bonded": "Mo to 7 Mo; Cl to 2 Mo; O to 1 Mo"}, "top": {"eV_against_the_top_on_the_structures_mesh": 0.0, "parting_Mo1–Cl2_Å": 3.17, "bonded": "Mo to 7 Mo; Cl to 3 Mo; O to 1 Mo"}, "after": {"eV_against_the_top_on_the_structures_mesh": -0.01, "parting_Mo1–Cl2_Å": 3.5, "bonded": "Mo to 7 Mo; Cl to 3 Mo; O to 1 Mo"}}, "at_the_top": {"bonds_to_the_slab_Å": {"Mo1–Mo(s)": [2.49, 2.68, 2.71, 2.74, 3.02, 3.05, 3.11], "Cl2–Mo(s)": [2.53, 2.69, 2.83], "O3–Mo(s)": [1.94]}, "own_bonds_Å": {"Mo1–O3": 1.93}, "bader_charge_e": -1.16, "bader_charges_e": {"Mo1": 0.48, "Cl2": -0.63, "O3": -1.0}, "work_function_eV": {"clean": 4.27, "with_it": 4.55}, "d_band_centre_of_the_bonded_atoms_when_clean_eV": -0.16, "largest_move_of_a_slab_atom_Å": 0.18, "wavenumbers_cm-1": "67i 91 109 135 168 185 222 369 616", "structure_Å": "Mo1 0.00 0.00 0.93; Cl2 -2.79 1.29 1.71; O3 1.63 -0.37 1.89; Mo(s) -0.01 0.00 -1.56; Mo(s) -2.61 0.48 -0.68; Mo(s) 1.65 1.95 -0.69; Mo(s) 0.82 -2.44 -0.70; Mo(s) -1.70 -1.96 0.06; Mo(s) -0.94 2.40 0.11; Mo(s) 2.52 -0.51 0.18; Mo(s) -5.08 1.04 0.07"}}, "run_times": ["a search for a fragment's poses with the learned potential PET-MAD (87 atoms): 1,027 s on 16 vCPUs (Intel Xeon).", "a search for a step's saddles with the learned potential PET-MAD (87 atoms): 537 s on 16 vCPUs (AMD EPYC).", "rev-vdW-DF2 search for a saddle and its ends in our DFT code, with the learned potential PET-MAD choosing the steps (87 atoms): 1,116 s on 16 vCPUs (Intel Xeon).", "rev-vdW-DF2 relaxation of a slab in our DFT code (84 atoms): 71 s on 16 vCPUs (Intel Xeon).", "rev-vdW-DF2 single point on a slab in our DFT code, with a search for lower electronic states, 3 runs (84 to 87 atoms): 55 to 1,432 s each on 16 vCPUs (AMD EPYC, Intel Xeon).", "r²SCAN+rVV10 single point on a slab in our DFT code, with a search for lower electronic states, 2 runs (84 to 87 atoms): 183 to 448 s each on 16 vCPUs (AMD EPYC, Intel Xeon).", "optB88-vdW single point on a slab in our DFT code, with a search for lower electronic states, 2 runs (84 to 87 atoms): 67 to 81 s each on 16 vCPUs (AMD EPYC, Intel Xeon).", "RPBE single point on a slab in our DFT code, with a search for lower electronic states, 2 runs (84 to 87 atoms): 64 to 168 s each on 16 vCPUs (AMD EPYC, Intel Xeon).", "searches for saddles and their ends with a learned potential, and not DFT (87 atoms): 6 s on one shared H100.", "rev-vdW-DF2 force constants of an adsorbate by finite differences in our DFT code (87 atoms): 320 s on 16 vCPUs (AMD EPYC)."]}